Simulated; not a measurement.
{"formula": "VCrAlC", "space_group": "P-3m1", "property": "magnetic ordering temperature, exchange couplings and magnons", "method": {"name": "r²SCAN linear response, with a classical Monte Carlo", "program": "The DFT code and UppASD 6.0.2"}, "notes": ["The spins are turned slightly, with all the electrons free to relax, and the energy is mapped on E = −Σ J e·e over pairs of unit vectors, so a positive J favours parallel spins.", "The response is on a k-mesh of 648 points, with 172 empty bands and a smearing of 0.1 eV.", "The model leaves out anisotropy, which can hold a collinear order against a small gain.", "The Curie–Weiss temperature is much rougher than an ordering temperature, and can have the wrong sign where couplings compete.", "A coupling's neighbours are the number of such pairs that an atom of its first site has, on average.", "An element's sites are numbered as they come in the structure.", "The remaining notes are on the crystal's structure and ground state.", "r²SCAN puts the magnetic metals Cr, Fe and Co too low in energy beside many of their compounds, so one that has been made can seem unstable, most of all where that element is among its competing phases.", "r²SCAN can give a metal moments that are too large, or that the real one lacks, and can choose the wrong order."], "caution": "Some of these results are doubtful; see the notes after them.", "values": {"neel_temperature_K": null, "mean_field_temperature_K": null, "curie_weiss_temperature_K": -64, "model_keeps_the_order": false, "magnon_bandwidth_meV": null, "mean_spins_with_what_they_induce_μB": {"V": 0.33, "Cr": 1.39}, "chief_couplings": [{"pair": "Cr–Cr", "distance_Å": 2.74, "neighbours": 1, "spins": "parallel", "J_meV": -15.8}, {"pair": "Cr–Cr", "distance_Å": 2.74, "neighbours": 2, "spins": "opposed", "J_meV": 12.6}, {"pair": "Cr–Cr", "distance_Å": 2.87, "neighbours": 2, "spins": "parallel", "J_meV": -24.6}, {"pair": "Cr–Cr", "distance_Å": 2.87, "neighbours": 4, "spins": "opposed", "J_meV": -6.4}, {"pair": "Cr–Cr", "distance_Å": 3.97, "neighbours": 3, "spins": "parallel", "J_meV": 11.2}, {"pair": "Cr–Cr", "distance_Å": 4.89, "neighbours": 2, "spins": "opposed", "J_meV": -4.5}, {"pair": "Cr–Cr", "distance_Å": 4.89, "neighbours": 2, "spins": "opposed", "J_meV": -2.4}, {"pair": "Cr–Cr", "distance_Å": 4.89, "neighbours": 2, "spins": "parallel", "J_meV": 1.4}, {"pair": "Cr–Cr", "distance_Å": 6.36, "neighbours": 4, "spins": "half opposed", "J_meV": 5.6}, {"pair": "Cr–Cr", "distance_Å": 6.36, "neighbours": 2, "spins": "opposed", "J_meV": 1.8}, {"pair": "V–V", "distance_Å": 2.81, "neighbours": 2, "spins": "parallel", "J_meV": 1.4}, {"pair": "V–V", "distance_Å": 2.81, "neighbours": 1, "spins": "opposed", "J_meV": 0.8}, {"pair": "V–V", "distance_Å": 2.87, "neighbours": 4, "spins": "opposed", "J_meV": -1.0}, {"pair": "V–V", "distance_Å": 2.87, "neighbours": 2, "spins": "parallel", "J_meV": -0.5}, {"pair": "V–V", "distance_Å": 4.01, "neighbours": 3, "spins": "opposed", "J_meV": -1.4}, {"pair": "V–Cr", "distance_Å": 4.29, "neighbours": 1, "spins": "parallel", "J_meV": 19.5}, {"pair": "V–Cr", "distance_Å": 5.16, "neighbours": 4, "spins": "opposed", "J_meV": -3.6}, {"pair": "V–Cr", "distance_Å": 5.16, "neighbours": 2, "spins": "parallel", "J_meV": -2.6}]}, "structure": {"cell": {"a": 2.867, "c": 13.026}, "sites": [["V", "2d", "1/3", "2/3", 0.0871], ["Cr", "2d", "1/3", "2/3", 0.4162], ["Al", "2d", "1/3", "2/3", 0.7464], ["C", "1a", 0, 0, 0], ["C", "1b", 0, 0, 0.5]], "relaxed_in": "r²SCAN", "starting_structure": "a calculated one from the Materials Project"}, "ground_state": {"method": "r²SCAN", "program": "dft", "energy_above_hull_meV_per_atom": 75, "magnetic_order": "antiferromagnetic"}, "notes_on_the_results": {"notes": ["With all its spins parallel, the crystal lies 120 meV per spin above this order in r²SCAN, which is far more than in the model. So its spins don't follow the model, and none of these values can be relied on.", "In this calculation it is a metal. The moment on C2 (0.10 μB) counts as induced, and not as a spin.", "All of one atom's couplings add up to: V +36.9, Cr +14.8 meV. In such a sum each counts as positive where it favours this order. The model fades them out between 7 and 14 Å, and each sum is of the faded ones, though the chief couplings are given whole. Pairs that the crystal's symmetry relates have different couplings in this order, which no Heisenberg model on a rigid lattice would give. One cause may be that the order strains the cell, so that the pairs' lengths differ from those listed by up to 0.07 Å. The couplings are therefore averaged, and then add up to: V +29.7, Cr +63.0 meV. In the model, parallel spins lie 29 meV per spin above this order, with the structure held.", "Cooled in UppASD, the model ends in a spiral or canted state, 3.5 meV per spin below this order. That gain is 13.2% of the cooled state's energy. In that state the Cr–Cr pairs at 2.87 Å that are parallel in this order have a mean cosine of −0.75, and the Cr–Cr pairs at 2.87 Å that are opposed in this order have a mean cosine of −0.18. That is for the averaged couplings. With those that were calculated, a small turn lowers this order's energy markedly, so a canted state or another order may lie lower.", "In a classical Monte Carlo (UppASD) the cooled state orders at 80 K, against 240 K in mean field. Since that state isn't the collinear order that was calculated, neither of its temperatures is given as a value. Couplings from small turns may not hold so far from the calculated order, so they suggest only that turning some spins would lower it. In one direction its order has next to no stiffness, since its layers or chains are hardly coupled or since couplings cancel, and a lone layer or chain of such spins never quite orders. So the Monte Carlo's figure is only an estimate: the temperature at which the order spreads across the finite sample that was simulated, or across one of its layers. Whether and where the real crystal orders would depend on its anisotropy and on quantum fluctuations, which are left out.", "The remaining notes are on the crystal's structure and ground state.", "In its magnetic order, a distortion strains the crystal by up to 0.4% and shifts atoms by up to 0.03 Å, which is averaged out in the structure that is given."]}, "run_times": {"this_property": ["r²SCAN single point (16 atoms, 100 k-points, spin-polarised, light settings): 6 s on 16 vCPUs (AMD EPYC).", "r²SCAN single point with exchange couplings (16 atoms, 648 k-points, spin-polarised): 3.6 h on 16 vCPUs (AMD EPYC).", "UppASD, classical Heisenberg Monte Carlo temperature scan with the model's ground state (8 spins and 2,032 couplings per cell, supercells of some thousands of spins): 84 s on 16 vCPUs (Intel Xeon).", "Together these used 58 vCPU-hours."]}}